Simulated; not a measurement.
{"formula": "RbCO3", "space_group": "C2/c", "property": "band gap", "method": {"name": "HSE06, without phonons or spin–orbit coupling, but for the values that name the coupling", "program": "dft"}, "notes": ["HSE06's band edges were sought on its k-mesh, at points where the ground state's bands lie at or near their edges, and where its own levels pointed to a narrower gap. So a place that symmetry doesn't fix is usually taken from those bands, and is only rough.", "Coordinates of k are in the reciprocal axes of the conventional cell.", "The remaining notes are on the crystal's structure and ground state.", "A measured crystal that otherwise matches it is reported with a distortion to a lower symmetry, which the calculated one lacks."], "values": {"band_gap_eV": 6.81, "gap_type": "indirect, but nearly direct", "valence_top_at": "zone-boundary point k = (0.5, 0.5, 0)", "conduction_bottom_at": "near k = (0.24, 0, 0.17)", "least_direct_gap_eV": 6.82, "least_direct_gap_at": "zone-boundary point k = (0.5, 0.5, 0)", "band_gap_with_spin_orbit_eV": 6.8}, "structure": {"cell": {"a": 9.601, "b": 10.605, "c": 7.598, "beta": 127.06}, "sites": [["Rb", "4e", 0, 0.1599, 0.25], ["Rb", "4e", 0, 0.7629, 0.25], ["C", "8f", 0.2042, 0.4741, 0.2671], ["O", "8f", 0.0652, 0.4574, 0.5879], ["O", "8f", 0.1932, 0.0497, 0.0835], ["O", "8f", 0.2091, 0.3579, 0.2567]], "relaxed_in": "r²SCAN", "starting_structure": "a measured one from the Crystallography Open Database"}, "ground_state": {"method": "r²SCAN", "program": "dft", "energy_above_hull_meV_per_atom": 45, "band_gap_eV": 5.19, "magnetic_order": "none"}, "notes_on_the_results": {"notes": ["The gap with spin–orbit coupling is HSE06's, less the 0.01 eV that the coupling takes from the gap in r²SCAN on this structure.", "The remaining notes are on the crystal's structure and ground state.", "The crystal's relaxation began in space group P2_1/c with 40 atoms in the primitive cell, and ended within 0.03 Å of the higher symmetry of space group C2/c."], "on_the_method": {"known_error": "In our tests on 19 crystals other than halides to which it gave over 6 eV, HSE06 missed the measured gap, mostly an edge of absorption, by 0.65 eV on average, and was usually too narrow."}}, "run_times": {"this_property": ["HSE06 single point with band energies (20 atoms, 16 k-points, bands at 3 k-points): 12 s on 16 vCPUs (AMD EPYC).", "r²SCAN+SOC single point with band energies (20 atoms, 32 k-points, with a search for the band edges over many further k-points): 18 s on 16 vCPUs (AMD EPYC).", "Together these used 8.0 vCPU-minutes.", "Of these, the runs added for a study of the band edges with spin–orbit coupling (methods run: r²SCAN+SOC) used 4.8 vCPU-minutes.", "A calculation may also rest on runs that weren't added for it."]}}